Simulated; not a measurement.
{"film": "amorphous In–Ga–Zn oxide (In:Ga:Zn = 1:1:2)", "defect": "one added H", "series": "Added H atoms in amorphous In–Ga–Zn oxide (In:Ga:Zn = 1:1:2), from site to site", "method": "Plane-wave PAW DFT in our DFT code, at the one k-point (¼, ¼, ¼) and at the film's own fixed lattice. r²SCAN found the structures, with the middle of a smooth cutoff at 330 eV in the searches and then at 540 eV. HSE06, DD-PBE0 and HISS are single points at those structures, at 510 eV. DD-PBE0 has 1/ε∞ = 0.28 of exact exchange, by the film's calculated ε∞, and HISS is a double range-separated hybrid. An even number of electrons was relaxed without spin, and then tested for a lower magnetic state in r²SCAN, but in the hybrids only at saddles with a narrow gap. \"HSE06, relaxed\" is no single point, but has each structure converged again in HSE06. At each charge DFT relaxed starting structures about the site, and for a full shell that stayed there a learned potential proposed more. The lowest form at the site was taken, which needn't be the lowest in the cell. Where hops were searched, it then settled, step by step, into any lower minimum that it reaches with its electrons kept, either over less than 0.2 eV or, if that minimum is no hop away, by a way no higher than its lowest hop. Values are for the settled form unless they say otherwise. H was searched throughout one sphere, of radius 3.5 Å about an O, so its forms lie at different places. At +1 it's a hydroxyl. At −1 it was searched as H⁻ on metal, and separately as a hydroxyl beside two electrons that metals trap within 4.2 Å of the H, and a level takes the lower of those in each method unless it says otherwise. That second search mostly began by drawing two metals together as the O between them made way. It had no learned potential, hops or settling, so how fast its form arises is unknown, and charge 0 wasn't started from it. A formation energy has the Fermi level at the conduction edge, counts O from ½O₂ and H from ½H₂ at rest, and has Kumagai and Oba's correction for a charge's images. A level (q/q′) is the Fermi level at which those charges tie. Levels are counted from the same method's conduction edge in the perfect cell, with its atoms at rest, so a negative one is in the gap and a positive one in the band. That edge is at Γ, from a 2×2×2 mesh. Electrons that spread over more than a quarter of the atoms are the band's, and give no value. Atoms' shares and charges, lengths and harmonic wavenumbers are r²SCAN's. A free energy adds the ideal gas and three modes for each atom that comes or goes, and no other change in the film's vibrations or edges. To see whether the glass itself had relaxed, each full shell's form was undone, with any missing O put back in the best of up to 25 holes. A form one hop away wasn't, and may include such a gain. It's the end of one of the lowest few hops, and others may end lower. In, Ga and Zn count as bonded to O within 2.65, 2.35 and 2.5 Å, and to H within 2.45, 2.2 and 2.25. A bond to O is broken or made if it passes that by 0.15 Å on both sides. Coordinates are in Å from the O, the vacant site, the H or the middle of two H.", "film's_making": "The film is modelled by 8 cubic, periodic and stoichiometric cells of 162 atoms, with no surface and no hydrogen of their own. A learned potential cooled each from a melt, at 30 K/ps from 1,900 to 700 K, at no pressure. Most compositions were cooled more slowly, but those like this one then tend to crystallise. r²SCAN relaxed the cells to zero pressure, though a cube keeps a shear stress of about 1 GPa, and aged them: it put a vacancy (neutral, and +2) or a proton at each O, or a hydride beside each metal atom, relaxed, undid that and relaxed again, and kept any form that was over 0.04 eV lower with no O–O or metal–metal bond. A wider search can still find lower ones. A sputtered or ALD film isn't made so, and its structure may differ.", "known_errors": "At 34 sites r²SCAN's search was repeated with twice the effort and another seed. Of their 60 forms, 49 kept their energy within 0.05 eV. Seven came out lower, by up to 0.4 eV (about 30% of r²SCAN's gap), and four higher, by up to 0.75. Forms in five compositions were relaxed again in cells eight times as large, in r²SCAN at the lower cutoff and with no new search. Some bare vacancies then gave their electrons to the band, and fell by 0.4 to 1.5 eV (30% of r²SCAN's gap or more), so the small cell can hold forms that a film wouldn't. They were all three neutral ones whose filled level lay within 0.3 eV of the conduction edge, three of 13 from there to 0.7, and seven of nine at +1 within 0.6, but none of 13 deeper forms. With electrons kept at the defect, 39 levels moved by 0.05 eV (root mean square; 4% of that gap), and 81 formation energies by 0.06, but 20 others, in which more than five atoms move over 0.5 Å, by 0.18 (15%). At the same structures, 16 r²SCAN levels differed in VASP by 0.04 eV, and 40 formation energies by 0.07 (root mean squares; 3 and 5% of the gap). From each method's conduction edge, 29 levels lay on average 0.57 eV higher in r²SCAN than in the RPA with G₀W₀'s edge, and 0.40 higher in HSE06 (19 and 14% of G₀W₀'s gap). DD-PBE0's and HISS's differed from the RPA's by 2 and 5% of it (root mean squares), though their gaps are 17% wider. Those tests were made before the hydroxyl was searched at −1. With about twice the starts its energy stayed within 0.05 eV at 17 of 24 sites, fell at six, by up to 0.3 eV (about 25% of r²SCAN's gap), and rose at one, by 0.4. A site then also starts from the whole cell's other minima, which lowered about one in eight, by a median of 0.3 eV and up to 1.2. Others may be missed by as much. In cells eight times as large, 20 forms with two electrons trapped beside one H were relaxed again too. Five of the nine whose filled level lay over r²SCAN's conduction edge or within 0.3 eV of it gave them to the band, but none of 11 deeper ones. With their electrons kept, their levels moved by 0.05 eV (root mean square; 3% of r²SCAN's gap). With the hydroxyl, 13 r²SCAN levels differed in VASP by 0.02 eV (2% of the gap), and 11 lay on average 0.57 eV over the RPA's, HSE06's 0.36 over, DD-PBE0's 0.04 under and HISS's 0.06 over (19, 12, 1 and 2% of G₀W₀'s gap). The correction for images puts its whole charge at the H, which by a model of two point charges lowers its level by about 0.02 eV.", "lab_check": "We found no measured thermodynamic level or formation energy of this defect in an amorphous film, so those and their trends with composition are unchecked. r²SCAN and HSE06 make H a shallow donor in crystalline ZnO, In₂O₃ and β-Ga₂O₃, as H or muonium is observed to be, while DD-PBE0 and HISS put its (+1/−1) level 0.3 eV under β-Ga₂O₃'s conduction edge. In dense amorphous InGaZnO₄ each method makes the lowest H⁺ stabler than the lowest H⁻ up to the conduction edge, in all eight cells, and in HSE06 no neutral atom was stable at any of 58 sites, as measured carriers and muons imply. A hydroxyl beside two trapped electrons, which was searched after that check, is stabler than the cell's lowest H⁺ at the edge in one of them in DD-PBE0 and HISS, and in none in r²SCAN or HSE06. With no bar set, H⁻'s filled level there (at the 50 or so sites where it stood out from the valence band) was on average 27% shallower in HSE06 than a measured state that grows with H but may be OH's, and 3 to 6% deeper in HISS and DD-PBE0. Five of hydrogen's harmonic wavenumbers in crystalline ZnO and In₂O₃ were 5.3% from measured ones in r²SCAN (root mean square, with the stretches' anharmonicity taken out), which just misses our bar of 5%. HSE06's gap of amorphous InGaZnO₄ is 21% under measured ones, and DD-PBE0's and HISS's are 8 to 9% over.", "cell": {"atoms": "In18 Ga18 Zn36 O90", "side_Å": 12.73, "film's_density_g/cm³": 5.67}, "site": "cell 4, site 83, an O that was chosen at random, apart from its cell's others", "cell's_gap_eV": {"r²SCAN": 1.33, "HSE06": 2.48, "DD-PBE0": 3.46, "HISS": 3.37, "HSE06, relaxed": 2.56}, "calculated_static_permittivity_in_the_correction": 11.5, "charges": [{"charge": "+1", "starting_structures": "58, of which 12 went to another place or bonding", "hydrogen_is": "a hydroxyl", "hydrogen": [{"nearest_O_Å": 0.968, "next_O_Å": 2.6, "between_those_O_Å": 3.44, "nearest_O's_metals": "Ga at 1.91 Å (4 O), Zn at 2.00 Å (4 O)", "Bader_charge_e": 0.6}], "from_the_chosen_site_Å": 3.59, "film's_change": {"furthest_move": "Zn by 0.57 Å", "move_over_0.5_Å": "1 Zn", "bonds_broken": "1 In–O and 2 Zn–O", "bonds_made": "2 Zn–O"}, "atoms_within_3.5_Å_xyz": "H 0.00 0.00 0.00; O 0.55 -0.02 -0.80; Ga 1.92 -1.34 -0.61; Zn 0.79 1.82 -1.54; O -0.71 1.42 2.06; O -2.34 1.37 -0.64; O 2.07 -1.64 1.16; Ga -2.29 1.89 1.10; O -1.39 -2.97 -0.39; In -0.55 -2.43 -2.17", "H's_wavenumbers_cm⁻¹": [3728, 962, 542], "formation_energy_eV": {"r²SCAN": -0.87, "HSE06": -0.69, "DD-PBE0": -0.26, "HISS": -0.28, "HSE06, relaxed": -0.64}, "of_which_the_images'_correction_in_r²SCAN_eV": 0.1}, {"charge": "0", "searched_without": "any start from the hydroxyl beside trapped electrons, which with one electron may be a form too, and the lowest", "starting_structures": "2, of which 1 gave electrons to the conduction band", "hydrogen_is": "H on metal", "hydrogen": [{"nearest_O_Å": 2.348, "its_metals": "Zn at 1.67 Å (4 O), Zn at 1.71 Å (4 O)", "Bader_charge_e": -0.24}], "from_the_chosen_site_Å": 3.43, "film's_change": {"furthest_move": "O by 0.80 Å", "move_over_0.5_Å": "1 O and 2 Zn", "bonds_broken": "2 Zn–O", "bonds_made": "1 Ga–O and 3 Zn–O"}, "formation_energy_eV": {"r²SCAN": 1.86, "HSE06": 2.3, "DD-PBE0": 2.36, "HISS": 2.55}}, {"charge": "−1", "searched_as": "H⁻ on metal", "starting_structures": "45, of which 6 went to another place or bonding and 10 gave electrons to the conduction band", "hydrogen_is": "H on metal", "hydrogen": [{"nearest_O_Å": 2.488, "its_metals": "Zn at 1.66 Å (4 O), Zn at 1.68 Å (4 O)", "Bader_charge_e": -0.44}], "from_the_chosen_site_Å": 3.2, "film's_change": {"furthest_move": "O by 0.89 Å", "move_over_0.5_Å": "1 O and 2 Zn", "bonds_broken": "2 Zn–O", "bonds_made": "1 Ga–O and 3 Zn–O"}, "atoms_within_3.5_Å_xyz": "H 0.00 0.00 0.00; Zn -0.37 -0.15 -1.61; Zn 1.19 0.97 0.69; O 2.26 -0.87 0.56; Ga 1.26 -2.19 -0.18; O -0.31 2.06 1.64; O -0.88 1.85 -1.69; O 0.32 -2.03 -1.69; O -2.23 -0.79 1.41; Zn -1.56 0.82 2.42; O -2.44 -0.24 -1.92; O 0.01 -2.95 1.10; Ga -1.12 -1.97 2.26; Ga -3.12 -0.76 -0.25; O 2.87 1.67 -0.25; In -1.18 3.14 -0.04; O -0.29 -0.67 3.28; O -3.17 1.30 -0.08", "H's_wavenumbers_cm⁻¹": [1626, 898, 787], "highest_filled_Kohn–Sham_level_with_over_8%_on_H,_where_near_or_over_the_valence_edge_eV": {"r²SCAN": -0.77, "HSE06": -1.76, "DD-PBE0": -2.72, "HISS": -2.55, "HSE06, relaxed": -1.82}, "formation_energy_eV": {"r²SCAN": 1.07, "HSE06": 0.92, "DD-PBE0": 0.5, "HISS": 0.61, "HSE06, relaxed": 0.88}, "of_which_the_images'_correction_in_r²SCAN_eV": 0.12, "to_add_for_a_free_energy_eV": {"for its H, against 0.05 bar of H₂": {"100 °C": 0.32}}}, {"charge": "−1", "searched_as": "a hydroxyl beside two trapped electrons", "starting_structures": "98, of which 45 gave electrons to the conduction band, 12 went to another place or bonding and 1 trapped their charge elsewhere in the film. The structure given was relaxed from a minimum of another search in this cell", "hydrogen_is": "a hydroxyl", "hydrogen": [{"nearest_O_Å": 0.978, "next_O_Å": 1.82, "between_those_O_Å": 2.75, "nearest_O's_metals": "Ga at 1.89 Å (4 O), Ga at 2.07 Å (5 O)", "Bader_charge_e": 0.61}], "trapped_electrons": {"of_the_highest_filled_level": "In with 3 O has 25% (and gains 0.86 e), In with 5 O has 10% (and gains 0.28 e)", "closest_of_those_metals": "In–In at 2.81 Å, against 3.85 in the perfect film"}, "from_the_chosen_site_Å": 3.17, "film's_change": {"furthest_move": "O by 2.21 Å", "move_over_0.5_Å": "3 O, 3 Zn and 1 In", "bonds_broken": "5 In–O and 6 Zn–O", "bonds_made": "1 In–O and 6 Zn–O"}, "atoms_within_3.5_Å_xyz": "H 0.00 0.00 0.00; O -0.59 0.53 0.57; O 0.68 -1.50 -0.78; Zn 1.44 -1.58 1.06; Ga -1.32 -0.42 2.03; Zn -1.37 -1.53 -1.61; Ga -0.72 2.59 0.67; O -0.12 -1.82 2.18; O 2.50 1.22 -0.61; O -1.60 0.26 -2.38; In 1.98 -0.24 -2.09; Zn -2.94 0.70 -0.86; O 2.39 0.24 2.06; In -0.01 1.65 -2.73; O -0.10 3.02 -1.07; O 0.39 2.57 2.16; O -2.55 2.24 0.30", "H's_wavenumbers_cm⁻¹": [3424, 1020, 688], "trapped_electrons'_Kohn–Sham_level_eV": {"r²SCAN": -0.48, "HSE06": -1.12, "DD-PBE0": -2.0, "HISS": -1.67, "HSE06, relaxed": -1.17}, "formation_energy_eV": {"r²SCAN": 0.31, "HSE06": 0.05, "DD-PBE0": -0.34, "HISS": -0.17, "HSE06, relaxed": -0.02}, "of_which_the_images'_correction_in_r²SCAN_eV": 0.08, "relaxed_at_+1,_in_r²SCAN_at_the_lower_cutoff": {"over_the_form_given_at_+1_eV": 0.22, "film's_furthest_atom_from_its_first_place_Å": 1.65}}], "level_(+1/−1)_from_the_conduction_edge_eV": {"r²SCAN": 0.59, "HSE06": 0.37, "DD-PBE0": -0.04, "HISS": 0.06, "HSE06, relaxed": 0.31}, "that_level_with_each_form_at_−1_eV": {"searched as H⁻ on metal": {"r²SCAN": 0.97, "HSE06": 0.8, "DD-PBE0": 0.38, "HISS": 0.45, "HSE06, relaxed": 0.76}, "searched as a hydroxyl beside two trapped electrons": {"r²SCAN": 0.59, "HSE06": 0.37, "DD-PBE0": -0.04, "HISS": 0.06, "HSE06, relaxed": 0.31}}, "stable_charge_at_the_conduction_edge,_before_any_hop": {"r²SCAN": "+1", "HSE06": "+1", "DD-PBE0": "−1", "HISS": "+1", "HSE06, relaxed": "+1"}, "those_methods_agree_on_it": false, "notes": ["At charge +1, it settled outside the places or the bonding that were searched, and the values are for where it went.", "At charge 0, in relaxed HSE06, the electrons lie in the conduction band, so there is no value.", "At charge 0, the program warns of gap_may_close in relaxed HSE06.", "At charge 0, relaxing in HSE06 led to another structure, with a move of 2.2 Å, so that has no value.", "In the second form at −1, the film doesn't go back once the defect is undone, but in r²SCAN stays 0.17 eV over where it began."], "note_on_the_runs": "A run of rough relaxations has up to four, with the time of all and the steps of the longest.", "run_times": ["rough r²SCAN relaxations of a search, in our DFT code, 34 runs (162 to 163 atoms): 57 to 537 s each on 8 vCPUs (AMD EPYC).", "relaxations with a learned potential, and not DFT, 2 runs (163 atoms): 5 s each on one shared H100.", "r²SCAN relaxation and single point, in our DFT code, 7 runs (162 to 163 atoms): 166 to 379 s each on 8 vCPUs (AMD EPYC).", "single points in HSE06, DD-PBE0, HISS, with the search for lower states, in our DFT code, 4 runs (162 to 163 atoms): 38 to 189 s each on one H200.", "HSE06 relaxation and single point, in our DFT code, 4 runs (162 to 163 atoms): 20 to 74 s each on one H200.", "r²SCAN force constants by finite differences, in our DFT code, 3 runs (163 atoms): 258 to 365 s each on 8 vCPUs (AMD EPYC).", "the molecule H₂ in each method, in our DFT code (2 atoms): 43 s on one H200.", "rough r²SCAN relaxations of a search, in our DFT code, 28 runs (162 to 163 atoms): 67 to 2,402 s each on 4 vCPUs (AMD EPYC, Intel Xeon).", "single points in HSE06, DD-PBE0, HISS, with the search for lower states, in our DFT code (163 atoms): 53 s on one H100.", "HSE06 relaxation and single point, in our DFT code (163 atoms): 40 s on one H100.", "rough r²SCAN relaxations of a search, in our DFT code (162 atoms): 8 s on one H200.", "r²SCAN relaxation and single point, in our DFT code (162 atoms): 12 s on one H200.", "single points in r²SCAN, HSE06, DD-PBE0, HISS, with the search for lower states, in our DFT code (162 atoms): 126 s on one H200.", "single points in HSE06, with the search for lower states, in our DFT code (162 atoms): 39 s on one H200."]}